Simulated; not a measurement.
{"formula": "La2RhPdP2", "space_group": "P-6m2", "property": "Bader charges", "method": {"name": "r²SCAN, with Bader's analysis of the density", "program": "our DFT code", "known_error": "In our tests on over 100 crystals, our DFT code's and VASP's mean charges of an element differed by 0.01 e in the median, and by about 0.3 e at most, in perchlorates, where our DFT code's match a calculation with all the electrons."}, "notes": ["A Bader charge is not an oxidation state: in a salt it's usually smaller, and in an alloy it also counts how the atoms share the space.", "Our own script averages the atoms' charges, and gives any maximum of the density on a bond between two like atoms of a non-metal or metalloid to those atoms.", "Electrons between the atoms, as in an electride, count as an atom's unless the density has a maximum there."], "values": {"mean_charges_e": {"La": 1.64, "Rh": -0.72, "Pd": -0.58, "P": -0.99}, "mean_basin_volumes_Å3": {"La": 20.8, "Rh": 20.7, "Pd": 20.6, "P": 21.2}}, "structure": {"cell": {"a": 4.188, "c": 8.256}, "sites": [["La", "2g", 0, 0, 0.2426], ["Rh", "1c", "1/3", "2/3", 0], ["Pd", "1f", "2/3", "1/3", 0.5], ["P", "1d", "1/3", "2/3", 0.5], ["P", "1e", "2/3", "1/3", 0]], "relaxed_in": "r²SCAN", "starting_structure": "a calculated one from the Open Quantum Materials Database"}, "ground_state": {"method": "r²SCAN", "program": "our DFT code", "energy_above_hull_meV_per_atom": 6, "magnetic_order": "none"}, "run_times": {"this_property": ["Our DFT code, r²SCAN single point with Bader charges (6 atoms, 864 k-points): 20 s on 4 vCPUs (AMD EPYC)."]}}